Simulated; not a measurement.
{"material": "amorphous Nd₂O₃ on 4H-SiC", "family": "amorphous insulators on GaN and silicon carbide", "design": {"channel": "4H-SiC", "host": "Nd", "guest": null, "share": 0.5, "nitrogen": 0}, "what": "one periodic stack of partly crystallised Nd₂O₃ and 4H-SiC(0001), with two interfaces", "formula": "Nd34C120H24O63Si120", "method": "Quenched from the melt with the learned potential PET-MAD, and partly relaxed in r²SCAN (our DFT code) with the channel's inner planes held. The barriers use this stack's line-up, HSE06 edges for the channel, and dielectric-dependent PBE0 edges for the vibrating glass. The channel is two mirrored halves, whose backs are capped with hydrogen and face each other across a gap.", "check_against_measurements": {"summary": "Barriers for holes were compared with 18 photoemission values from three groups, mostly of simple oxides on GaN. A change of insulator within one group's values was 0.63 eV off, against 1.03 eV for predicting no change, but among the metal oxides alone it was hardly better than predicting no change. Barriers for electrons failed the same check (1.6 eV off, no better than no change), and oxynitrides, the interface's own dipole and the other properties are unchecked.", "properties": {"barrier for holes": {"bar": "missed, with an error in a change of 0.63 eV, where 0.5 was allowed and predicting no change gives 1.03", "least_change_taken_as_resolved": "0.65 eV"}}, "failed": {"barrier for electrons": "an error in a change of 1.63 eV, against a bar of 0.50 and 1.60 for predicting no change"}}, "known_limit": "Against 12 measured cases on GaN and SiC, ten of this method's conduction edges were within about 0.8 eV, as often high as low. MgO's was about 3 eV too low, and that of an oxide of Al and Ti 1.5 eV too high. So a change in the barrier for electrons between insulators was no better than predicting none. Where our DFT code holds a lanthanide's 4f shell in the core, it uses pslibrary's PAW files with an added f projector. That projector was set by agreement with VASP, so a repeat in VASP isn't wholly independent.", "caveats": ["The learned potential treated Nd as La. DFT has Nd with its 4f shell in the core, so the edges leave out any 4f levels.", "By our own rule, a cell is partly crystallised if its cations' strongest Bragg peak is over half a perfect crystal's. Glassy ones have 0.15 to 0.4 of it, and some lie between.", "The hybrid's gaps of these glasses can miss those of real films by about 2 eV either way. Silica's is 9.9 eV against a measured 8.9 (Afanas'ev and Stesmans, 2000), and MgO's barriers on GaN are 2.3 eV for holes and 0.1 for electrons, against a measured 1.2 and 2.8 (Supardan and colleagues, 2019)."], "caution": "Some of these results are doubtful; see the notes after them.", "quench_ps": 13.8, "partly_crystallised": true, "strongest_bragg_peak_of_the_cations": 0.725, "barriers_ev": {"electrons": -0.088, "holes": 1.904}, "r2scan_gap_at_one_k_point_ev": 1.745, "largest_force_left_ev_angstrom": 0.187, "structure_from_learned_potential": {"lattice_angstrom": [[9.228, 5.328, 0.0], [-9.228, 5.328, 0.0], [0.0, 0.0, 46.573]], "sites_fractional": [["Si", 0.0019, 0.5005, 0.5901], ["Si", 0.1691, 0.8399, 0.5892], ["Si", 0.9963, 0.9989, 0.5892], ["Si", 0.1661, 0.3304, 0.5891], ["Si", 0.333, 0.6698, 0.5902], ["Si", 0.3417, 0.1717, 0.5896], ["Si", 0.5012, 0.5025, 0.5902], ["Si", 0.6624, 0.8345, 0.5884], ["Si", 0.5027, 0.0045, 0.5875], ["Si", 0.6762, 0.3328, 0.5874], ["Si", 0.834, 0.6656, 0.5901], ["Si", 0.8328, 0.1655, 0.5846], ["C", 0.167, 0.6691, 0.5761], ["C", 0.3354, 0.0037, 0.5747], ["C", 0.1682, 0.1651, 0.5758], ["C", 0.3331, 0.5009, 0.5762], ["C", 0.4972, 0.8336, 0.5746], ["C", 0.5068, 0.3378, 0.5756], ["C", 0.6675, 0.6681, 0.5759], ["C", 0.8321, 0.9981, 0.5742], ["C", 0.6684, 0.1663, 0.5727], ["C", 0.8383, 0.5029, 0.575], ["C", 0.9989, 0.8337, 0.5756], ["C", 0.0021, 0.335, 0.5749], ["Si", 0.1666, 0.667, 0.5352], ["Si", 0.3333, 0.0006, 0.5345], ["Si", 0.1671, 0.1661, 0.535], ["Si", 0.3334, 0.5004, 0.5352], ["Si", 0.4989, 0.8328, 0.5345], ["Si", 0.5011, 0.3344, 0.5349], ["Si", 0.6667, 0.6665, 0.5351], ["Si", 0.8331, 0.9996, 0.534], ["Si", 0.6669, 0.1665, 0.5332], ["Si", 0.8346, 0.5012, 0.5347], ["Si", 0.9996, 0.8332, 0.5349], ["Si", 0.0002, 0.3337, 0.5343], ["C", 0.1667, 0.5, 0.521], ["C", 0.3333, 0.8333, 0.521], ["C", 0.1667, 1.0, 0.521], ["C", 0.3333, 0.3333, 0.521], ["C", 0.5, 0.6667, 0.521], ["C", 0.5, 0.1667, 0.521], ["C", 0.6667, 0.5, 0.521], ["C", 0.8333, 0.8333, 0.521], ["C", 0.6667, 1.0, 0.521], ["C", 0.8333, 0.3333, 0.521], ["C", 0.0, 0.6667, 0.521], ["C", 0.0, 0.1667, 0.521], ["Si", 0.1667, 0.5, 0.4803], ["Si", 0.3333, 0.8333, 0.4803], ["Si", 0.1667, 1.0, 0.4803], ["Si", 0.3333, 0.3333, 0.4803], ["Si", 0.5, 0.6667, 0.4803], ["Si", 0.5, 0.1667, 0.4803], ["Si", 0.6667, 0.5, 0.4803], ["Si", 0.8333, 0.8333, 0.4803], ["Si", 0.6667, 1.0, 0.4803], ["Si", 0.8333, 0.3333, 0.4803], ["Si", 0.0, 0.6667, 0.4803], ["Si", 0.0, 0.1667, 0.4803], ["C", 0.1667, 0.6667, 0.4667], ["C", 0.3333, 0.0, 0.4667], ["C", 0.1667, 0.1667, 0.4667], ["C", 0.3333, 0.5, 0.4667], ["C", 0.5, 0.8333, 0.4667], ["C", 0.5, 0.3333, 0.4667], ["C", 0.6667, 0.6667, 0.4667], ["C", 0.8333, 0.0, 0.4667], ["C", 0.6667, 0.1667, 0.4667], ["C", 0.8333, 0.5, 0.4667], ["C", 0.0, 0.8333, 0.4667], ["C", 0.0, 0.3333, 0.4667], ["Si", 0.1667, 0.6667, 0.4262], ["Si", 0.3333, 0.0, 0.4262], ["Si", 0.1667, 0.1667, 0.4262], ["Si", 0.3333, 0.5, 0.4262], ["Si", 0.5, 0.8333, 0.4262], ["Si", 0.5, 0.3333, 0.4262], ["Si", 0.6667, 0.6667, 0.4262], ["Si", 0.8333, 0.0, 0.4262], ["Si", 0.6667, 0.1667, 0.4262], ["Si", 0.8333, 0.5, 0.4262], ["Si", 0.0, 0.8333, 0.4262], ["Si", 0.0, 0.3333, 0.4262], ["C", 1.0, 0.5, 0.4128], ["C", 0.1667, 0.8333, 0.4128], ["C", 0.0, 0.0, 0.4128], ["C", 0.1667, 0.3333, 0.4128], ["C", 0.3333, 0.6667, 0.4128], ["C", 0.3333, 0.1667, 0.4128], ["C", 0.5, 0.5, 0.4128], ["C", 0.6667, 0.8333, 0.4128], ["C", 0.5, 1.0, 0.4128], ["C", 0.6667, 0.3333, 0.4128], ["C", 0.8333, 0.6667, 0.4128], ["C", 0.8333, 0.1667, 0.4128], ["Si", 1.0, 0.5, 0.3722], ["Si", 0.1667, 0.8333, 0.3722], ["Si", 0.0, 0.0, 0.3722], ["Si", 0.1667, 0.3333, 0.3722], ["Si", 0.3333, 0.6667, 0.3722], ["Si", 0.3333, 0.1667, 0.3722], ["Si", 0.5, 0.5, 0.3722], ["Si", 0.6667, 0.8333, 0.3722], ["Si", 0.5, 1.0, 0.3722], ["Si", 0.6667, 0.3333, 0.3722], ["Si", 0.8333, 0.6667, 0.3722], ["Si", 0.8333, 0.1667, 0.3722], ["C", 0.1667, 0.6667, 0.3586], ["C", 0.3333, 0.0, 0.3586], ["C", 0.1667, 0.1667, 0.3586], ["C", 0.3333, 0.5, 0.3586], ["C", 0.5, 0.8333, 0.3586], ["C", 0.5, 0.3333, 0.3586], ["C", 0.6667, 0.6667, 0.3586], ["C", 0.8333, 0.0, 0.3586], ["C", 0.6667, 0.1667, 0.3586], ["C", 0.8333, 0.5, 0.3586], ["C", 0.0, 0.8333, 0.3586], ["C", 0.0, 0.3333, 0.3586], ["H", 0.1667, 0.6667, 0.3356], ["H", 0.3333, 0.0, 0.3356], ["H", 0.1667, 0.1667, 0.3356], ["H", 0.3333, 0.5, 0.3356], ["H", 0.5, 0.8333, 0.3356], ["H", 0.5, 0.3333, 0.3356], ["H", 0.6667, 0.6667, 0.3356], ["H", 0.8333, 0.0, 0.3356], ["H", 0.6667, 0.1667, 0.3356], ["H", 0.8333, 0.5, 0.3356], ["H", 0.0, 0.8333, 0.3356], ["H", 0.0, 0.3333, 0.3356], ["Si", 0.9991, 0.4963, 0.9983], ["Si", 0.1705, 0.8366, 0.9996], ["Si", 0.0004, 0.9971, 0.9995], ["Si", 0.1673, 0.332, 0.9967], ["Si", 0.3308, 0.6669, 0.9987], ["Si", 0.3403, 0.168, 0.0001], ["Si", 0.5006, 0.5013, 0.9988], ["Si", 0.6643, 0.8316, 0.9993], ["Si", 0.4998, 0.9977, 0.0075], ["Si", 0.667, 0.3281, 0.9997], ["Si", 0.833, 0.6651, 0.9975], ["Si", 0.8293, 0.1588, 0.0002], ["C", 0.1648, 0.6657, 0.0127], ["C", 0.3332, 0.0003, 0.0152], ["C", 0.1694, 0.1668, 0.012], ["C", 0.3318, 0.4993, 0.0121], ["C", 0.4982, 0.8288, 0.0144], ["C", 0.5035, 0.3354, 0.0133], ["C", 0.6677, 0.6664, 0.0126], ["C", 0.8329, 0.9959, 0.0137], ["C", 0.6682, 0.1657, 0.0152], ["C", 0.833, 0.4981, 0.0122], ["C", 0.0001, 0.8305, 0.0128], ["C", 0.9995, 0.3294, 0.012], ["Si", 0.1658, 0.666, 0.0535], ["Si", 0.3328, 0.0, 0.0552], ["Si", 0.1672, 0.1673, 0.0533], ["Si", 0.3325, 0.4995, 0.0532], ["Si", 0.4996, 0.8319, 0.0548], ["Si", 0.5008, 0.3343, 0.0538], ["Si", 0.6673, 0.6666, 0.0534], ["Si", 0.8335, 0.9991, 0.0539], ["Si", 0.6673, 0.1671, 0.0552], ["Si", 0.8334, 0.5002, 0.0533], ["Si", 0.9994, 0.8323, 0.0535], ["Si", 0.0006, 0.3329, 0.0532], ["C", 0.1667, 0.5, 0.0675], ["C", 0.3333, 0.8333, 0.0675], ["C", 0.1667, 1.0, 0.0675], ["C", 0.3333, 0.3333, 0.0675], ["C", 0.5, 0.6667, 0.0675], ["C", 0.5, 0.1667, 0.0675], ["C", 0.6667, 0.5, 0.0675], ["C", 0.8333, 0.8333, 0.0675], ["C", 0.6667, 1.0, 0.0675], ["C", 0.8333, 0.3333, 0.0675], ["C", 0.0, 0.6667, 0.0675], ["C", 0.0, 0.1667, 0.0675], ["Si", 0.1667, 0.5, 0.1081], ["Si", 0.3333, 0.8333, 0.1081], ["Si", 0.1667, 1.0, 0.1081], ["Si", 0.3333, 0.3333, 0.1081], ["Si", 0.5, 0.6667, 0.1081], ["Si", 0.5, 0.1667, 0.1081], ["Si", 0.6667, 0.5, 0.1081], ["Si", 0.8333, 0.8333, 0.1081], ["Si", 0.6667, 1.0, 0.1081], ["Si", 0.8333, 0.3333, 0.1081], ["Si", 0.0, 0.6667, 0.1081], ["Si", 0.0, 0.1667, 0.1081], ["C", 0.1667, 0.6667, 0.1217], ["C", 0.3333, 0.0, 0.1217], ["C", 0.1667, 0.1667, 0.1217], ["C", 0.3333, 0.5, 0.1217], ["C", 0.5, 0.8333, 0.1217], ["C", 0.5, 0.3333, 0.1217], ["C", 0.6667, 0.6667, 0.1217], ["C", 0.8333, 0.0, 0.1217], ["C", 0.6667, 0.1667, 0.1217], ["C", 0.8333, 0.5, 0.1217], ["C", 0.0, 0.8333, 0.1217], ["C", 0.0, 0.3333, 0.1217], ["Si", 0.1667, 0.6667, 0.1622], ["Si", 0.3333, 0.0, 0.1622], ["Si", 0.1667, 0.1667, 0.1622], ["Si", 0.3333, 0.5, 0.1622], ["Si", 0.5, 0.8333, 0.1622], ["Si", 0.5, 0.3333, 0.1622], ["Si", 0.6667, 0.6667, 0.1622], ["Si", 0.8333, 0.0, 0.1622], ["Si", 0.6667, 0.1667, 0.1622], ["Si", 0.8333, 0.5, 0.1622], ["Si", 0.0, 0.8333, 0.1622], ["Si", 0.0, 0.3333, 0.1622], ["C", 1.0, 0.5, 0.1756], ["C", 0.1667, 0.8333, 0.1756], ["C", 0.0, 0.0, 0.1756], ["C", 0.1667, 0.3333, 0.1756], ["C", 0.3333, 0.6667, 0.1756], ["C", 0.3333, 0.1667, 0.1756], ["C", 0.5, 0.5, 0.1756], ["C", 0.6667, 0.8333, 0.1756], ["C", 0.5, 1.0, 0.1756], ["C", 0.6667, 0.3333, 0.1756], ["C", 0.8333, 0.6667, 0.1756], ["C", 0.8333, 0.1667, 0.1756], ["Si", 1.0, 0.5, 0.2162], ["Si", 0.1667, 0.8333, 0.2162], ["Si", 0.0, 0.0, 0.2162], ["Si", 0.1667, 0.3333, 0.2162], ["Si", 0.3333, 0.6667, 0.2162], ["Si", 0.3333, 0.1667, 0.2162], ["Si", 0.5, 0.5, 0.2162], ["Si", 0.6667, 0.8333, 0.2162], ["Si", 0.5, 1.0, 0.2162], ["Si", 0.6667, 0.3333, 0.2162], ["Si", 0.8333, 0.6667, 0.2162], ["Si", 0.8333, 0.1667, 0.2162], ["C", 0.1667, 0.6667, 0.2298], ["C", 0.3333, 0.0, 0.2298], ["C", 0.1667, 0.1667, 0.2298], ["C", 0.3333, 0.5, 0.2298], ["C", 0.5, 0.8333, 0.2298], ["C", 0.5, 0.3333, 0.2298], ["C", 0.6667, 0.6667, 0.2298], ["C", 0.8333, 0.0, 0.2298], ["C", 0.6667, 0.1667, 0.2298], ["C", 0.8333, 0.5, 0.2298], ["C", 0.0, 0.8333, 0.2298], ["C", 0.0, 0.3333, 0.2298], ["H", 0.1667, 0.6667, 0.2528], ["H", 0.3333, 0.0, 0.2528], ["H", 0.1667, 0.1667, 0.2528], ["H", 0.3333, 0.5, 0.2528], ["H", 0.5, 0.8333, 0.2528], ["H", 0.5, 0.3333, 0.2528], ["H", 0.6667, 0.6667, 0.2528], ["H", 0.8333, 0.0, 0.2528], ["H", 0.6667, 0.1667, 0.2528], ["H", 0.8333, 0.5, 0.2528], ["H", 0.0, 0.8333, 0.2528], ["H", 0.0, 0.3333, 0.2528], ["O", 0.6882, 0.2354, 0.8077], ["O", 0.4954, 0.9839, 0.7334], ["O", 0.8322, 0.6581, 0.6253], ["Nd", 0.3014, 0.5335, 0.7908], ["O", 0.1931, 0.1146, 0.7321], ["O", 0.3958, 0.3963, 0.8116], ["O", 0.7076, 0.9934, 0.7795], ["Nd", 0.4886, 0.888, 0.6584], ["O", 0.3584, 0.1858, 0.6243], ["O", 0.1692, 0.3325, 0.961], ["O", 0.4571, 0.9898, 0.8415], ["O", 0.8927, 0.2411, 0.8521], ["Nd", 0.144, 0.3163, 0.7239], ["Nd", 0.8821, 0.2367, 0.652], ["O", 0.2127, 0.1134, 0.8493], ["O", 0.2973, 0.7522, 0.779], ["O", 0.4177, 0.1526, 0.7757], ["O", 0.3323, 0.6788, 0.964], ["O", 0.0826, 0.4869, 0.8108], ["O", 0.6196, 0.3968, 0.8532], ["O", 0.0103, 0.8771, 0.6782], ["O", 0.7712, 0.8185, 0.7372], ["O", 0.1549, 0.319, 0.6239], ["O", 0.977, 0.9957, 0.6241], ["Nd", 0.2469, 0.9082, 0.8695], ["Nd", 0.0499, 0.6845, 0.7943], ["O", 0.8314, 0.6639, 0.962], ["O", 0.8868, 0.4839, 0.8984], ["O", 0.0052, 0.4915, 0.6252], ["O", 0.6492, 0.8325, 0.9649], ["O", 0.8027, 0.8425, 0.8467], ["Nd", 0.1698, 0.0967, 0.6562], ["Nd", 0.9061, 0.2427, 0.7955], ["O", 0.2763, 0.8461, 0.685], ["O", 0.2201, 0.6934, 0.8974], ["O", 0.5177, 0.0238, 0.6216], ["Nd", 0.7247, 0.0177, 0.7272], ["Nd", 0.6598, 0.1991, 0.8611], ["Nd", 0.8076, 0.8484, 0.7964], ["Nd", 0.2018, 0.1388, 0.7933], ["O", 0.5085, 0.6901, 0.6829], ["Nd", 0.4355, 0.1717, 0.7265], ["O", 0.7618, 0.5848, 0.6887], ["O", 0.3576, 0.0519, 0.9091], ["Nd", 0.8532, 0.4426, 0.7192], ["O", 0.8003, 0.1376, 0.9661], ["O", 0.743, 0.0067, 0.6761], ["O", 0.3338, 0.6756, 0.6256], ["Nd", 0.6083, 0.3914, 0.7971], ["O", 0.675, 0.6436, 0.9037], ["O", 0.1943, 0.8611, 0.9652], ["O", 0.9731, 0.0807, 0.8109], ["O", 0.703, 0.3216, 0.6212], ["Nd", 0.0705, 0.5007, 0.8639], ["O", 0.0176, 0.8569, 0.9008], ["Nd", 0.6075, 0.3939, 0.6548], ["O", 0.0572, 0.7096, 0.8443], ["Nd", 0.0573, 0.6903, 0.931], ["Nd", 0.9088, 0.2807, 0.9292], ["O", 0.3529, 0.547, 0.7409], ["O", 0.5009, 0.5041, 0.9638], ["O", 0.7312, 0.2861, 0.6828], ["O", 0.0731, 0.2303, 0.6777], ["O", 0.9645, 0.1068, 0.9112], ["Nd", 0.0081, 0.8684, 0.7283], ["Nd", 0.06, 0.6878, 0.6585], ["Nd", 0.9734, 0.0714, 0.8619], ["O", 0.411, 0.3551, 0.6898], ["Nd", 0.3789, 0.3495, 0.8629], ["Nd", 0.3033, 0.4889, 0.6583], ["Nd", 0.8113, 0.8605, 0.9304], ["Nd", 0.2808, 0.7242, 0.7257], ["O", 0.1451, 0.3064, 0.7741], ["O", 0.8029, 0.6204, 0.8049], ["O", 0.6551, 0.8434, 0.6228], ["Nd", 0.1924, 0.1183, 0.9308], ["O", 0.6751, 0.1478, 0.9102], ["O", 0.6304, 0.4012, 0.7428], ["O", 0.0383, 0.669, 0.7398], ["O", 0.3622, 0.1618, 0.9657], ["O", 0.9971, 0.4902, 0.9632], ["Nd", 0.8189, 0.6486, 0.8636], ["Nd", 0.3399, 0.5322, 0.9289], ["O", 0.1172, 0.5187, 0.6931], ["O", 0.1718, 0.8545, 0.6239], ["Nd", 0.5764, 0.5794, 0.7194], ["O", 0.6627, 0.3026, 0.9651], ["O", 0.3946, 0.3486, 0.9129], ["Nd", 0.4935, 0.9901, 0.7917], ["O", 0.22, 0.4204, 0.8809], ["O", 0.8977, 0.2599, 0.7395], ["Nd", 0.7787, 0.8054, 0.6583], ["O", 0.9996, 0.9923, 0.9648], ["Nd", 0.6316, 0.4447, 0.9306], ["O", 0.4987, 0.5043, 0.6255], ["O", 0.0409, 0.8938, 0.7799], ["Nd", 0.4985, 0.0401, 0.9431]]}, "structure_after_r2scan": {"lattice_angstrom": [[9.228, 5.328, 0.0], [-9.228, 5.328, 0.0], [0.0, 0.0, 46.573]], "sites_fractional": [["Si", 0.0015, 0.5035, 0.5913], ["Si", 0.1685, 0.8382, 0.5893], ["Si", 0.998, 0.9992, 0.5893], ["Si", 0.1679, 0.33, 0.5891], ["Si", 0.3334, 0.6693, 0.5896], ["Si", 0.3388, 0.1698, 0.5906], ["Si", 0.4993, 0.501, 0.5899], ["Si", 0.6611, 0.8333, 0.5886], ["Si", 0.5, 0.0026, 0.5877], ["Si", 0.6751, 0.3337, 0.5893], ["Si", 0.8319, 0.6665, 0.5909], ["Si", 0.8322, 0.1656, 0.58], ["C", 0.1664, 0.6678, 0.5762], ["C", 0.3342, 0.0032, 0.575], ["C", 0.1674, 0.1648, 0.5758], ["C", 0.3323, 0.5002, 0.5758], ["C", 0.4979, 0.8341, 0.5746], ["C", 0.5054, 0.3359, 0.5764], ["C", 0.6663, 0.6677, 0.5761], ["C", 0.832, 0.9983, 0.5746], ["C", 0.6672, 0.1674, 0.5734], ["C", 0.8368, 0.5029, 0.5761], ["C", 0.9978, 0.833, 0.576], ["C", 0.0011, 0.3352, 0.5762], ["Si", 0.1663, 0.667, 0.5353], ["Si", 0.3329, 0.0003, 0.5348], ["Si", 0.1676, 0.1658, 0.5351], ["Si", 0.3337, 0.5001, 0.5351], ["Si", 0.4986, 0.8325, 0.5345], ["Si", 0.5012, 0.3341, 0.5353], ["Si", 0.6663, 0.6662, 0.5352], ["Si", 0.8329, 0.9988, 0.5335], ["Si", 0.666, 0.1668, 0.5331], ["Si", 0.8343, 0.5016, 0.5353], ["Si", 0.9996, 0.833, 0.5352], ["Si", 0.0007, 0.3346, 0.534], ["C", 0.1667, 0.5, 0.521], ["C", 0.3333, 0.8333, 0.521], ["C", 0.1667, 1.0, 0.521], ["C", 0.3333, 0.3333, 0.521], ["C", 0.5, 0.6667, 0.521], ["C", 0.5, 0.1667, 0.521], ["C", 0.6667, 0.5, 0.521], ["C", 0.8333, 0.8333, 0.521], ["C", 0.6667, 1.0, 0.521], ["C", 0.8333, 0.3333, 0.521], ["C", 0.0, 0.6667, 0.521], ["C", 0.0, 0.1667, 0.521], ["Si", 0.1667, 0.5, 0.4803], ["Si", 0.3333, 0.8333, 0.4803], ["Si", 0.1667, 1.0, 0.4803], ["Si", 0.3333, 0.3333, 0.4803], ["Si", 0.5, 0.6667, 0.4803], ["Si", 0.5, 0.1667, 0.4803], ["Si", 0.6667, 0.5, 0.4803], ["Si", 0.8333, 0.8333, 0.4803], ["Si", 0.6667, 1.0, 0.4803], ["Si", 0.8333, 0.3333, 0.4803], ["Si", 0.0, 0.6667, 0.4803], ["Si", 0.0, 0.1667, 0.4803], ["C", 0.1667, 0.6667, 0.4667], ["C", 0.3333, 0.0, 0.4667], ["C", 0.1667, 0.1667, 0.4667], ["C", 0.3333, 0.5, 0.4667], ["C", 0.5, 0.8333, 0.4667], ["C", 0.5, 0.3333, 0.4667], ["C", 0.6667, 0.6667, 0.4667], ["C", 0.8333, 0.0, 0.4667], ["C", 0.6667, 0.1667, 0.4667], ["C", 0.8333, 0.5, 0.4667], ["C", 0.0, 0.8333, 0.4667], ["C", 0.0, 0.3333, 0.4667], ["Si", 0.1667, 0.6667, 0.4262], ["Si", 0.3333, 0.0, 0.4262], ["Si", 0.1667, 0.1667, 0.4262], ["Si", 0.3333, 0.5, 0.4262], ["Si", 0.5, 0.8333, 0.4262], ["Si", 0.5, 0.3333, 0.4262], ["Si", 0.6667, 0.6667, 0.4262], ["Si", 0.8333, 0.0, 0.4262], ["Si", 0.6667, 0.1667, 0.4262], ["Si", 0.8333, 0.5, 0.4262], ["Si", 0.0, 0.8333, 0.4262], ["Si", 0.0, 0.3333, 0.4262], ["C", 1.0, 0.5, 0.4128], ["C", 0.1667, 0.8333, 0.4128], ["C", 0.0, 0.0, 0.4128], ["C", 0.1667, 0.3333, 0.4128], ["C", 0.3333, 0.6667, 0.4128], ["C", 0.3333, 0.1667, 0.4128], ["C", 0.5, 0.5, 0.4128], ["C", 0.6667, 0.8333, 0.4128], ["C", 0.5, 1.0, 0.4128], ["C", 0.6667, 0.3333, 0.4128], ["C", 0.8333, 0.6667, 0.4128], ["C", 0.8333, 0.1667, 0.4128], ["Si", 1.0, 0.5, 0.3722], ["Si", 0.1667, 0.8333, 0.3722], ["Si", 0.0, 0.0, 0.3722], ["Si", 0.1667, 0.3333, 0.3722], ["Si", 0.3333, 0.6667, 0.3722], ["Si", 0.3333, 0.1667, 0.3722], ["Si", 0.5, 0.5, 0.3722], ["Si", 0.6667, 0.8333, 0.3722], ["Si", 0.5, 1.0, 0.3722], ["Si", 0.6667, 0.3333, 0.3722], ["Si", 0.8333, 0.6667, 0.3722], ["Si", 0.8333, 0.1667, 0.3722], ["C", 0.1667, 0.6667, 0.3586], ["C", 0.3333, 0.0, 0.3586], ["C", 0.1667, 0.1667, 0.3586], ["C", 0.3333, 0.5, 0.3586], ["C", 0.5, 0.8333, 0.3586], ["C", 0.5, 0.3333, 0.3586], ["C", 0.6667, 0.6667, 0.3586], ["C", 0.8333, 0.0, 0.3586], ["C", 0.6667, 0.1667, 0.3586], ["C", 0.8333, 0.5, 0.3586], ["C", 0.0, 0.8333, 0.3586], ["C", 0.0, 0.3333, 0.3586], ["H", 0.1667, 0.6667, 0.3356], ["H", 0.3333, 0.0, 0.3356], ["H", 0.1667, 0.1667, 0.3356], ["H", 0.3333, 0.5, 0.3356], ["H", 0.5, 0.8333, 0.3356], ["H", 0.5, 0.3333, 0.3356], ["H", 0.6667, 0.6667, 0.3356], ["H", 0.8333, 0.0, 0.3356], ["H", 0.6667, 0.1667, 0.3356], ["H", 0.8333, 0.5, 0.3356], ["H", 0.0, 0.8333, 0.3356], ["H", 0.0, 0.3333, 0.3356], ["Si", 0.9964, 0.4969, 0.9969], ["Si", 0.1694, 0.8334, 0.9994], ["Si", 0.9993, 0.9972, 0.9993], ["Si", 0.1682, 0.3353, 0.9969], ["Si", 0.329, 0.6661, 0.9984], ["Si", 0.3347, 0.1705, 0.0003], ["Si", 0.5003, 0.501, 0.9988], ["Si", 0.663, 0.8308, 0.9995], ["Si", 0.5011, 0.9987, 0.0103], ["Si", 0.6635, 0.3299, 0.9993], ["Si", 0.8311, 0.6658, 0.9972], ["Si", 0.8299, 0.1593, 0.9996], ["C", 0.1631, 0.6638, 0.0125], ["C", 0.334, 0.0016, 0.0141], ["C", 0.1659, 0.1673, 0.0124], ["C", 0.3327, 0.5007, 0.0122], ["C", 0.4968, 0.8298, 0.0141], ["C", 0.5005, 0.3345, 0.0134], ["C", 0.6668, 0.6663, 0.0128], ["C", 0.832, 0.996, 0.0134], ["C", 0.6678, 0.1669, 0.0146], ["C", 0.8312, 0.4984, 0.0116], ["C", 0.0003, 0.831, 0.0123], ["C", 0.9987, 0.3312, 0.0113], ["Si", 0.1647, 0.6648, 0.0532], ["Si", 0.3326, 0.0003, 0.0552], ["Si", 0.1664, 0.1678, 0.0533], ["Si", 0.3324, 0.4995, 0.0531], ["Si", 0.4993, 0.8314, 0.0551], ["Si", 0.5003, 0.3346, 0.0537], ["Si", 0.6675, 0.6666, 0.0533], ["Si", 0.8338, 0.9991, 0.0537], ["Si", 0.6679, 0.1679, 0.0552], ["Si", 0.833, 0.5005, 0.0529], ["Si", 0.9991, 0.8317, 0.0532], ["Si", 0.0006, 0.3332, 0.0528], ["C", 0.1667, 0.5, 0.0675], ["C", 0.3333, 0.8333, 0.0675], ["C", 0.1667, 1.0, 0.0675], ["C", 0.3333, 0.3333, 0.0675], ["C", 0.5, 0.6667, 0.0675], ["C", 0.5, 0.1667, 0.0675], ["C", 0.6667, 0.5, 0.0675], ["C", 0.8333, 0.8333, 0.0675], ["C", 0.6667, 1.0, 0.0675], ["C", 0.8333, 0.3333, 0.0675], ["C", 0.0, 0.6667, 0.0675], ["C", 0.0, 0.1667, 0.0675], ["Si", 0.1667, 0.5, 0.1081], ["Si", 0.3333, 0.8333, 0.1081], ["Si", 0.1667, 1.0, 0.1081], ["Si", 0.3333, 0.3333, 0.1081], ["Si", 0.5, 0.6667, 0.1081], ["Si", 0.5, 0.1667, 0.1081], ["Si", 0.6667, 0.5, 0.1081], ["Si", 0.8333, 0.8333, 0.1081], ["Si", 0.6667, 1.0, 0.1081], ["Si", 0.8333, 0.3333, 0.1081], ["Si", 0.0, 0.6667, 0.1081], ["Si", 0.0, 0.1667, 0.1081], ["C", 0.1667, 0.6667, 0.1217], ["C", 0.3333, 0.0, 0.1217], ["C", 0.1667, 0.1667, 0.1217], ["C", 0.3333, 0.5, 0.1217], ["C", 0.5, 0.8333, 0.1217], ["C", 0.5, 0.3333, 0.1217], ["C", 0.6667, 0.6667, 0.1217], ["C", 0.8333, 0.0, 0.1217], ["C", 0.6667, 0.1667, 0.1217], ["C", 0.8333, 0.5, 0.1217], ["C", 0.0, 0.8333, 0.1217], ["C", 0.0, 0.3333, 0.1217], ["Si", 0.1667, 0.6667, 0.1622], ["Si", 0.3333, 0.0, 0.1622], ["Si", 0.1667, 0.1667, 0.1622], ["Si", 0.3333, 0.5, 0.1622], ["Si", 0.5, 0.8333, 0.1622], ["Si", 0.5, 0.3333, 0.1622], ["Si", 0.6667, 0.6667, 0.1622], ["Si", 0.8333, 0.0, 0.1622], ["Si", 0.6667, 0.1667, 0.1622], ["Si", 0.8333, 0.5, 0.1622], ["Si", 0.0, 0.8333, 0.1622], ["Si", 0.0, 0.3333, 0.1622], ["C", 1.0, 0.5, 0.1756], ["C", 0.1667, 0.8333, 0.1756], ["C", 0.0, 0.0, 0.1756], ["C", 0.1667, 0.3333, 0.1756], ["C", 0.3333, 0.6667, 0.1756], ["C", 0.3333, 0.1667, 0.1756], ["C", 0.5, 0.5, 0.1756], ["C", 0.6667, 0.8333, 0.1756], ["C", 0.5, 1.0, 0.1756], ["C", 0.6667, 0.3333, 0.1756], ["C", 0.8333, 0.6667, 0.1756], ["C", 0.8333, 0.1667, 0.1756], ["Si", 1.0, 0.5, 0.2162], ["Si", 0.1667, 0.8333, 0.2162], ["Si", 0.0, 0.0, 0.2162], ["Si", 0.1667, 0.3333, 0.2162], ["Si", 0.3333, 0.6667, 0.2162], ["Si", 0.3333, 0.1667, 0.2162], ["Si", 0.5, 0.5, 0.2162], ["Si", 0.6667, 0.8333, 0.2162], ["Si", 0.5, 1.0, 0.2162], ["Si", 0.6667, 0.3333, 0.2162], ["Si", 0.8333, 0.6667, 0.2162], ["Si", 0.8333, 0.1667, 0.2162], ["C", 0.1667, 0.6667, 0.2298], ["C", 0.3333, 0.0, 0.2298], ["C", 0.1667, 0.1667, 0.2298], ["C", 0.3333, 0.5, 0.2298], ["C", 0.5, 0.8333, 0.2298], ["C", 0.5, 0.3333, 0.2298], ["C", 0.6667, 0.6667, 0.2298], ["C", 0.8333, 0.0, 0.2298], ["C", 0.6667, 0.1667, 0.2298], ["C", 0.8333, 0.5, 0.2298], ["C", 0.0, 0.8333, 0.2298], ["C", 0.0, 0.3333, 0.2298], ["H", 0.1667, 0.6667, 0.2528], ["H", 0.3333, 0.0, 0.2528], ["H", 0.1667, 0.1667, 0.2528], ["H", 0.3333, 0.5, 0.2528], ["H", 0.5, 0.8333, 0.2528], ["H", 0.5, 0.3333, 0.2528], ["H", 0.6667, 0.6667, 0.2528], ["H", 0.8333, 0.0, 0.2528], ["H", 0.6667, 0.1667, 0.2528], ["H", 0.8333, 0.5, 0.2528], ["H", 0.0, 0.8333, 0.2528], ["H", 0.0, 0.3333, 0.2528], ["O", 0.6671, 0.2575, 0.8078], ["O", 0.46, 0.0039, 0.7339], ["O", 0.8251, 0.6611, 0.6267], ["Nd", 0.2713, 0.55, 0.7904], ["O", 0.1676, 0.1392, 0.7339], ["O", 0.3727, 0.4247, 0.8121], ["O", 0.6749, 0.0047, 0.7801], ["Nd", 0.4957, 0.8818, 0.6564], ["O", 0.3471, 0.1831, 0.6255], ["O", 0.179, 0.3405, 0.9614], ["O", 0.428, 0.0228, 0.842], ["O", 0.8695, 0.2613, 0.8552], ["Nd", 0.1098, 0.3398, 0.7247], ["Nd", 0.8768, 0.2786, 0.6593], ["O", 0.1792, 0.1364, 0.851], ["O", 0.2759, 0.7748, 0.7814], ["O", 0.391, 0.1756, 0.7783], ["O", 0.333, 0.6781, 0.9638], ["O", 0.0563, 0.5053, 0.8113], ["O", 0.5975, 0.4191, 0.8534], ["O", 0.0218, 0.8976, 0.6803], ["O", 0.7468, 0.8392, 0.7366], ["O", 0.1618, 0.3207, 0.6239], ["O", 0.9772, 0.9965, 0.6243], ["Nd", 0.2105, 0.9226, 0.8685], ["Nd", 0.0236, 0.7061, 0.7955], ["O", 0.8285, 0.6673, 0.9614], ["O", 0.8666, 0.4982, 0.9], ["O", 0.0046, 0.4977, 0.6268], ["O", 0.642, 0.8258, 0.9653], ["O", 0.776, 0.8566, 0.8463], ["Nd", 0.1596, 0.1206, 0.656], ["Nd", 0.8813, 0.2609, 0.7962], ["O", 0.281, 0.8038, 0.6817], ["O", 0.1915, 0.7236, 0.8939], ["O", 0.5165, 0.0246, 0.6216], ["Nd", 0.6913, 0.0365, 0.7288], ["Nd", 0.6353, 0.2239, 0.8603], ["Nd", 0.7878, 0.8706, 0.7968], ["Nd", 0.1743, 0.1638, 0.7935], ["O", 0.5294, 0.6918, 0.6781], ["Nd", 0.4116, 0.2006, 0.7292], ["O", 0.7546, 0.6031, 0.6901], ["O", 0.2861, 0.0333, 0.9116], ["Nd", 0.8312, 0.4662, 0.7217], ["O", 0.8015, 0.139, 0.9656], ["O", 0.7397, 0.0279, 0.6778], ["O", 0.339, 0.6749, 0.625], ["Nd", 0.5818, 0.4109, 0.7985], ["O", 0.6387, 0.6515, 0.9064], ["O", 0.1987, 0.8548, 0.9651], ["O", 0.9454, 0.1016, 0.8115], ["O", 0.7003, 0.3235, 0.6235], ["Nd", 0.0525, 0.5223, 0.8647], ["O", 0.9694, 0.8424, 0.8994], ["Nd", 0.6072, 0.4119, 0.656], ["O", 0.0219, 0.7203, 0.8446], ["Nd", 0.0413, 0.7039, 0.9304], ["Nd", 0.8627, 0.2852, 0.9289], ["O", 0.324, 0.5691, 0.7386], ["O", 0.5024, 0.4994, 0.9639], ["O", 0.7093, 0.3007, 0.6863], ["O", 0.0809, 0.2688, 0.6775], ["O", 0.9362, 0.1163, 0.9113], ["Nd", 0.9849, 0.8934, 0.7303], ["Nd", 0.0582, 0.6997, 0.6592], ["Nd", 0.9407, 0.0853, 0.8616], ["O", 0.4087, 0.3625, 0.6884], ["Nd", 0.354, 0.368, 0.8629], ["Nd", 0.3133, 0.4946, 0.6561], ["Nd", 0.8054, 0.8694, 0.9315], ["Nd", 0.2532, 0.743, 0.7283], ["O", 0.1176, 0.3284, 0.7746], ["O", 0.7763, 0.64, 0.8009], ["O", 0.6583, 0.8444, 0.6231], ["Nd", 0.1712, 0.1527, 0.9312], ["O", 0.6261, 0.1884, 0.9105], ["O", 0.6016, 0.4242, 0.7447], ["O", 0.0199, 0.6992, 0.741], ["O", 0.3409, 0.1648, 0.9655], ["O", 0.9896, 0.4938, 0.9615], ["Nd", 0.7932, 0.6693, 0.8655], ["Nd", 0.3678, 0.5503, 0.9297], ["O", 0.0415, 0.5033, 0.6971], ["O", 0.1701, 0.8486, 0.6238], ["Nd", 0.5639, 0.5997, 0.7193], ["O", 0.6524, 0.3042, 0.9645], ["O", 0.389, 0.3504, 0.9117], ["Nd", 0.4685, 0.0152, 0.7928], ["O", 0.2229, 0.4624, 0.8828], ["O", 0.8663, 0.2706, 0.7416], ["Nd", 0.7859, 0.8171, 0.6589], ["O", 0.9986, 0.9932, 0.9643], ["Nd", 0.6273, 0.446, 0.9288], ["O", 0.4928, 0.5006, 0.6252], ["O", 0.0201, 0.9184, 0.7815], ["Nd", 0.4414, 0.0458, 0.9428]]}, "definitions": "The barrier for holes is the channel's valence edge less the insulator's, and that for electrons is the insulator's conduction edge less the channel's. By our own rule, the glass's valence edge passes over one filled level for every 20 anions, which in oxides usually puts it 0.2 to 0.7 eV under the highest, and with nitrogen can put it further. Its conduction edge passes over up to as many empty levels that are spread over fewer than ten atoms.", "notes_on_the_results": {"caveats": ["Half or more of this design's stacks partly crystallised, so its mean barriers aren't those of a wholly amorphous insulator."]}, "run_times": ["r²SCAN and HSE06 on the channel's crystal in our DFT code (8 atoms): 8 s on 16 vCPUs (Intel Xeon).", "melt, quench and vibrations of the glass with PET-MAD, 6 runs (95 atoms): 1,860 to 2,078 s each on 4 vCPUs (AMD EPYC).", "r²SCAN relaxation of the glass in our DFT code, 6 runs (95 atoms): 143 to 691 s each on 16 vCPUs (AMD EPYC, Intel Xeon).", "levels of the glass in our DFT code, once with HSE06 and twice with dielectric-dependent PBE0, 6 runs (95 atoms): 255 to 420 s each on 16 vCPUs (AMD EPYC, Intel Xeon).", "melt and quench of the insulator on the channel with PET-MAD, 10 runs (265 atoms): 585 to 1,486 s each on 16 vCPUs (AMD EPYC).", "r²SCAN relaxation of the stack in our DFT code, 10 runs (361 atoms): 249 to 399 s each on 16 vCPUs (AMD EPYC, Intel Xeon)."]}